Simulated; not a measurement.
{"formula": "C30H30HgN4", "space_group": "P-1", "property": "band gap", "method": {"name": "HSE06, without phonons or spin–orbit coupling, but for the values that name the coupling", "program": "dft", "known_error": ""}, "notes": ["HSE06's band edges were sought on its k-mesh, at points where the ground state's bands lie at or near their edges, and where its own levels pointed to a narrower gap. So a place that symmetry doesn't fix is usually taken from those bands, and is only rough.", "The change that spin–orbit coupling makes to the gap is from HSE06 made self-consistent with it.", "Coordinates of k are in the reciprocal axes of the conventional cell."], "values": {"band_gap_eV": 2.47, "gap_type": "indirect", "valence_top_at": "near k = (0.17, 0.33, −0.17)", "conduction_bottom_at": "zone-boundary point k = (0.5, 0, 0.5)", "least_direct_gap_eV": 2.52, "least_direct_gap_at": "zone-boundary point k = (0.5, 0, 0.5)", "band_gap_with_spin_orbit_eV": 2.46, "least_direct_gap_with_spin_orbit_eV": 2.51}, "structure": {"cell": {"a": 6.17, "b": 9.065, "c": 10.615, "alpha": 86.69, "beta": 88.48, "gamma": 86.86}, "sites": [["N", "2i", 0.0207, 0.7312, 0.5632], ["N", "2i", 0.1742, 0.7096, 0.066], ["H", "2i", 0.051, 0.1453, 0.6025], ["H", "2i", 0.1455, 0.326, 0.5975], ["H", "2i", 0.1833, 0.4251, 0.9078], ["H", "2i", 0.1552, 0.0933, 0.2819], ["H", "2i", 0.2222, 0.8987, 0.5043], ["H", "2i", 0.2816, 0.1875, 0.5075], ["H", "2i", 0.279, 0.6165, 0.7472], ["H", "2i", 0.2705, 0.8242, 0.6583], ["H", "2i", 0.2641, 0.1725, 0.7932], ["H", "2i", 0.2773, 0.2859, 0.1263], ["H", "2i", 0.3607, 0.7227, 0.5268], ["H", "2i", 0.3392, 0.4227, 0.4253], ["H", "2i", 0.3849, 0.861, 0.3192], ["H", "2i", 0.4332, 0.6082, 0.2599], ["H", "2i", 0.4892, 0.6284, 0.0325], ["Hg", "1a", 0, 0, 0], ["C", "2i", 0.0259, 0.3819, 0.3507], ["C", "2i", 0.0693, 0.4609, 0.8348], ["C", "2i", 0.1222, 0.5691, 0.744], ["C", "2i", 0.122, 0.2309, 0.541], ["C", "2i", 0.1332, 0.602, 0.1612], ["C", "2i", 0.2291, 0.7964, 0.5634], ["C", "2i", 0.2244, 0.4522, 0.3515], ["C", "2i", 0.2779, 0.5575, 0.2576], ["C", "2i", 0.2863, 0.9616, 0.8963], ["C", "2i", 0.3107, 0.0777, 0.233], ["C", "2i", 0.3613, 0.7151, 0.0117], ["C", "2i", 0.3607, 0.0696, 0.8095], ["C", "2i", 0.3803, 0.1865, 0.1459], ["C", "2i", 0.4197, 0.8318, 0.9185], ["C", "2i", 0.4404, 0.9489, 0.2547]], "relaxed_in": "r²SCAN+rVV10", "starting_structure": "a measured one from the Crystallography Open Database"}, "ground_state": {"method": "r²SCAN+rVV10", "program": "dft", "energy_above_hull_meV_per_atom": 195, "band_gap_eV": 1.76, "band_gap_with_spin_orbit_eV": 1.75, "magnetic_order": "none"}, "run_times": {"this_property": ["HSE06 single point with band energies (65 atoms, 18 k-points, bands at 8 k-points): 41 s on 32 vCPUs (Intel Xeon).", "HSE06 single point with band energies (65 atoms, 8 k-points, bands at 3 k-points): 25 s on 16 vCPUs (Intel Xeon).", "HSE06+SOC single point with band energies (65 atoms, 8 k-points, bands at 3 k-points): 3.0 min on 32 vCPUs (Intel Xeon).", "Together these used 2.1 vCPU-hours."]}}